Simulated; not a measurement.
{"formula": "SrCaAuSb", "space_group": "F-43m", "property": "effective masses", "method": {"name": "r²SCAN+rVV10 without spin–orbit coupling or phonons, as the bare bands' conductivity masses, averaged over each edge's carriers at 300 K", "program": "The DFT code and BoltzTraP2 26.3.1", "known_error": "In our tests against HSE06 with spin–orbit coupling, r²SCAN's mean masses were 8% off for the electrons of 12 semiconductors and 13% off for the holes of nine, which were mostly too light."}, "notes": ["The distance to the next band is the least at one k-point, among the states within 0.1 eV of the edge.", "Spin–orbit coupling on its heavy atoms can change the masses markedly.", "Coordinates of k are in the reciprocal axes of the conventional cell.", "The remaining notes are on the crystal's structure and ground state.", "Without spin–orbit coupling, a narrow gap in r²SCAN+rVV10 of a compound of Sb, Te, Hg or Tl can be too wide as well as too narrow.", "With spin–orbit coupling a gap in r²SCAN+rVV10 is usually too narrow, so it needn't be nearer the real one than the gap without."], "caution": "Some of these results are doubtful; see the notes after them.", "values": {"electron_mass_mₑ": 0.19, "electron_density_of_states_mass_mₑ": 1.6, "effective_density_of_conduction_states_at_300_K_per_cm3": 4.9e+19, "conduction_bottom_at": "near k = (0.39, 0.01, 0)", "distance_to_the_next_conduction_band_eV": 0.51, "hole_mass_mₑ": 0.15, "hole_density_of_states_mass_mₑ": 0.74, "effective_density_of_valence_states_at_300_K_per_cm3": 1.6e+19, "valence_top_at": "L", "distance_to_the_next_valence_band_eV": 1.19}, "structure": {"cell": {"a": 7.646}, "sites": [["Sr", "4a", 0, 0, 0], ["Ca", "4b", 0.5, 0.5, 0.5], ["Au", "4c", 0.25, 0.25, 0.25], ["Sb", "4d", 0.75, 0.75, 0.75]], "relaxed_in": "r²SCAN+rVV10", "starting_structure": "a calculated one from the Alexandria database"}, "ground_state": {"method": "r²SCAN+rVV10", "program": "dft", "energy_above_hull_meV_per_atom": 47, "magnetic_order": "none"}, "notes_on_the_results": {"notes": ["HSE06 puts the conduction bottom at L, so the electrons' masses may differ from these."]}, "run_times": {"this_property": ["r²SCAN+rVV10 single point with band energies, 7 runs (4 atoms, 6×6×6 k-mesh): from 8 s (bands at 1 k-point) to 22 s (bands at 320 k-points) on 4 vCPUs (AMD EPYC), summing to 1.7 min.", "BoltzTraP2, band interpolation and Boltzmann transport (4 atoms, 4 bands, 614 irreducible k-points): 26 s on 4 vCPUs (Intel Xeon).", "Together these used 8.6 vCPU-minutes."]}}